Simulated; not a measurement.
{"formula": "BaPt2P3", "space_group": "P2_1/c", "property": "point defect", "of": {"defect": "Ge on P's site", "site": ["P", "4e", 0.2757, 0.6158, 0.5829]}, "method": {"name": "HSE06 supercell at one k-point, with the atoms held where r²SCAN left them after a search in PBEsol, and corrected for its size", "program": "VASP 6.6.1, with our DFT code for the band gap and the permittivities, and pydefect 0.10.1 for the correction", "known_error": "Only two deep acceptors' levels were checked, which were 0.06 and 0.13 eV deeper than measured."}, "notes": ["VASP then ran HSE06 on three of the defect's structures and on the perfect cell, with the atoms held. Those are the states that were stable in r²SCAN or might become so, and the hybrid hasn't tested any other charge. The valence-band top is the perfect cell's highest level, moved by r²SCAN's step from its k-point to the true top, and the gap of 0.5 eV is HSE06's by our DFT code. These values leave out spin–orbit coupling, which hardly changes the ground state's gap.", "Only the nearest neighbours are listed, so longer bonds may be left out."], "caution": "Some of these results are doubtful; see the notes after them.", "structure": {"cell": {"a": 8.365, "b": 5.802, "c": 11.7, "beta": 106.78}, "sites": [["Ba", "4e", 0.2403, 0.0861, 0.3521], ["Pt", "2a", 0, 0, 0], ["Pt", "2b", 0.5, 0, 0], ["Pt", "4e", 0.3384, 0.5161, 0.1613], ["P", "4e", 0.0693, 0.1207, 0.5699], ["P", "4e", 0.2757, 0.6158, 0.5829], ["P", "4e", 0.4551, 0.1522, 0.1746]], "relaxed_in": "r²SCAN", "starting_structure": "a calculated one from the Materials Project"}, "values": {"host_band_gap_eV": 0.47}, "ground_state": {"method": "r²SCAN", "program": "our DFT code", "energy_above_hull_meV_per_atom": 0, "magnetic_order": "none"}, "notes_on_the_results": {"notes": ["Charges from +3 to −1 were calculated, in a supercell of 48 atoms whose images lie 10.2 Å apart. There, at one mean-value k-point, away from Γ, VASP relaxed 17 defect structures with PBEsol, and then, with r²SCAN, the best at each charge that the defect held. A relaxation stops, often at its first step in the second functional, once it is predicted to gain under 4 meV more in the first or 8 meV in the second, and that gain is counted. One that runs out of steps may have up to 50 meV left. The size correction (after Kumagai and Oba) uses a static permittivity of 20 to 36 by axis. Of three sites it is on the one that is lowest at a charge of −1, by 0.07 and 0.13 eV in PBEsol. Its other charges were started only there, and on another site its levels may differ.", "The study in r²SCAN has these doubts. At a charge of +3, but for the move of the valence-band top to HSE06's, holes are bound hardly more deeply than in the perfect crystal, if at all, and may lie on the host. So that charge isn't counted. Whether a charge more positive than +1 is stable isn't known, since that turns on an energy that this method can't give. The hybrid ran only on its structures, so a level beside a charge of +3 isn't settled here either.", "As the Fermi level rises through the gap, the defect's charge seems to go from +3 to +1, then −1. (+3/+1) isn't settled: at a charge of +2, its electron might trap itself in so polar a crystal, and no distortion that would trap it was calculated. Whatever that state's energy, the charges +3 and +1 cross 0.22 eV above the valence-band top and 0.25 eV below the conduction-band bottom. The charge of +1 may not be stable at all, since the state at a charge of +2 may lie lower. (+1/−1) isn't settled: at a charge of 0, not every starting structure settled in the search for a distortion that traps its electron. Whatever that state's energy, the charges +1 and −1 cross 0.24 eV above the valence-band top and 0.23 eV below the conduction-band bottom, so the donor level is at least that deep. The charge of −1 may not be stable at all, since the state at a charge of 0 may lie lower.", "Counting from the valence-band top, the study from r²SCAN's energies, in the same gap, has (+3/+1) unsettled at 0.23 eV; (+1/−1) unsettled at 0.30 eV. Not all of that study's levels are settled.", "At a charge of −1, it has 1 P at 2.32 Å and 3 Pt at 2.42 to 2.58 Å, where P had 1 P at 2.21 Å and 3 Pt at 2.32 to 2.44 Å. At a charge of +1, it has 1 P at 2.31 Å and 3 Pt at 2.41 to 2.65 Å, where P had 1 P at 2.21 Å and 3 Pt at 2.32 to 2.44 Å. At a charge of +3, it has 1 P at 2.30 Å and 3 Pt at 2.41 to 2.62 Å, where P had 1 P at 2.21 Å and 3 Pt at 2.32 to 2.44 Å.", "Not every starting structure settled in the search for a distortion that traps an electron at a charge of +1, so a lower state at a charge of 0 may have been missed.", "The remaining notes are on the crystal's structure and ground state.", "In r²SCAN, a gap as narrow as this crystal's is often half the real one, or less."]}, "run_times": {"this_property": ["Our DFT code, r²SCAN single point (24 atoms, 18 k-points): 16 s on 4 vCPUs (AMD EPYC).", "Our DFT code, HSE06 single point with band energies, 3 runs (24 atoms, 36 k-points): from 7.2 min (bands at 6 k-points) to 9.8 min (bands at 14 k-points) on 32 vCPUs (AMD EPYC), summing to 27 min.", "Our DFT code, r²SCAN single point with band energies (24 atoms, 36 k-points, bands at 4 k-points): 9 s on 16 vCPUs (AMD EPYC).", "Our DFT code, r²SCAN DFPT Γ-point phonons, permittivity and Born charges with their ground state (24 atoms, 80 k-points, further k-points of its own for the field's response): 12 min on 16 vCPUs (AMD EPYC).", "pydefect, finite-size charge corrections, 22 runs: 2 to 3 s each on 4 vCPUs, summing to 50 s.", "Its runs, timed or not, include those on the perfect crystal, and the semilocal search for the defect's structures."]}}